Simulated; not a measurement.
{"formula": "C12H8Ag2FeN8", "space_group": "C2/c", "property": "orbital make-up of the electronic states", "method": {"name": "r²SCAN+rVV10, with Löwdin's projections of the states", "program": "our DFT code", "known_error": "In our tests on 61 crystals, our DFT code and VASP agreed within 0.05 eV on a centre and 1 point on a share nine times in ten, but another choice of orbitals often changes a share by 10 to 60% of itself, and typically moves a centre by 0.1 eV, or by 0.3 for an early metal's d and 0.7 for a metal's p."}, "notes": ["Our DFT code projects the states on free atoms' orbitals, made orthogonal by Löwdin's method, and our own script averages over energy, so counts and shares are approximate.", "A shell's centre is the mean energy of the middle 80% of its filled states, over all its element's atoms, and its marks are the means around their 10% and 90% points. Its count includes its share of the bonds, so a formally empty shell has one too.", "What a shell has below the lowest energy that is counted, as in the 2s bands of N, O and F, is left out, so its count can be short.", "Energies are from the valence-band top, and states are counted down to −12 eV. A shell may have gaps between its marks, so its centre is a mean and needn't be a level. Weight in a distant band can pull a mark far out, and the centre too.", "The shares of the highest filled and the lowest empty state are means over any states that are degenerate with them. Those within 0.3 eV can differ, since a flatter band nearby can outweigh that state.", "The rest of the states lies in shells that aren't named, such as most elements' outer s, or in no orbital, as between the atoms. Most metals' empty p shells aren't projected on, so their neighbours' counts and shares take in part of that weight.", "The remaining notes are on the crystal's structure and ground state.", "The gap in r²SCAN+rVV10 is typically 20 to 30% too narrow, by our tests."], "caution": "The crystal's structure or ground state is in some doubt; see the notes after the results.", "structure": {"cell": {"a": 6.813, "b": 15.628, "c": 13.19, "beta": 97.88}, "sites": [["Ag", "4e", 0, 0.3302, 0.25], ["Ag", "4e", 0, 0.5131, 0.25], ["Fe", "4a", 0, 0, 0], ["C", "8f", 0.0467, 0.314, 0.9236], ["C", "8f", 0.0851, 0.1582, 0.1156], ["C", "8f", 0.1398, 0.257, 0.8659], ["C", "8f", 0.1507, 0.3865, 0.9596], ["C", "8f", 0.2139, 0.3795, 0.3681], ["C", "8f", 0.2348, 0.4831, 0.6676], ["N", "8f", 0.156, 0.0075, 0.392], ["N", "8f", 0.162, 0.0997, 0.0575], ["N", "8f", 0.1772, 0.0775, 0.5781], ["N", "8f", 0.1766, 0.2275, 0.1553], ["H", "8f", 0.0645, 0.1471, 0.3691], ["H", "8f", 0.102, 0.3032, 0.559], ["H", "8f", 0.0699, 0.1979, 0.8365], ["H", "8f", 0.0861, 0.4336, 1.0051]], "relaxed_in": "r²SCAN+rVV10", "starting_structure": "a measured one from the Crystallography Open Database"}, "values": {"filled_shells": {"Ag 4d": {"electrons_per_atom": 9.7, "centre_eV": -3.15, "lower_mark_eV": -5.3, "upper_mark_eV": -1.5}, "Fe 3d": {"electrons_per_atom": 6.5, "centre_eV": -1.02, "lower_mark_eV": -5.9, "upper_mark_eV": -0.1}, "C 2p": {"electrons_per_atom": 2.5, "centre_eV": -5.5, "lower_mark_eV": -9.1, "upper_mark_eV": -2.5}, "N 2p": {"electrons_per_atom": 3.4, "centre_eV": -5.04, "lower_mark_eV": -8.4, "upper_mark_eV": -2.7}, "H 1s": {"electrons_per_atom": 0.6, "centre_eV": -7.09, "lower_mark_eV": -9.8, "upper_mark_eV": -4.2}}, "shares_within_0.3_eV_of_the_valence_band_top_percent": {"Fe 3d": 75, "C 2p": 15, "Ag 4d": 5, "N 2p": 2, "the rest": 3}, "shares_within_0.3_eV_of_the_conduction_band_bottom_percent": {"C 2p": 61, "N 2p": 32, "Fe 3d": 2, "Ag 4d": 1, "the rest": 4}, "shares_of_the_highest_filled_state_percent": {"Fe 3d": 76, "C 2p": 16, "Ag 4d": 4, "N 2p": 3, "the rest": 2}, "shares_of_the_lowest_empty_state_percent": {"C 2p": 60, "N 2p": 35, "Ag 4d": 1, "the rest": 4}}, "ground_state": {"method": "r²SCAN+rVV10", "program": "our DFT code", "energy_above_hull_meV_per_atom": 286, "magnetic_order": "none"}, "notes_on_the_results": {"notes": ["The remaining notes are on the crystal's structure and ground state.", "Its volume ends 12% smaller and its cell's c ends 7% shorter than in the measured structure from which it began, which is beyond the usual error.", "An atom of Fe has a shortest bond of 1.89 Å, against 2.12 in the starting structure. So it may have ended in a lower spin state than the real crystal's, and then the structure, moments and gap aren't the real one's."]}, "run_times": {"this_property": ["Our DFT code, r²SCAN+rVV10 single point with density of states (62 atoms, 48 k-points, 405-point k-mesh for the density of states): 3.1 min on 16 vCPUs (AMD EPYC)."]}}